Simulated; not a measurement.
{"material": "amorphous SiO₂/largely crystalline HfO₂ with an oxide layer of 50% Be and 50% Ti", "family": "dipole layers between amorphous silica and largely crystalline hafnia", "design": {"dopant": "Ti", "codopant": "Be", "share": 50}, "added_cations_1e14_per_cm2": {"Be": 3.63, "Ti": 3.63}, "method": "Learned potentials made this structure. NEP89 quenched the two films, and PET-MAD relaxed them, and then, with every mass set to 25 u, melted the middle of the stack at 5000 K, held it at 3200 K for 4.5 ps, cooled it to 1400 K in 9 ps and then to 100 K, and relaxed it. r²SCAN at 500 eV (PAW, Γ point, dipole correction) then relaxed it for up to 12 steps, towards 0.12 eV/Å. Atoms tagged 0 stayed where the potentials put them, and those tagged 2 moved as one body. The undoped stacks' and crystalline oxides' values were calculated beforehand in the DFT code, with the same PAW files. A threshold shift is the vacuum step of a blank, which is the same stack with a layer of HfO₂, less this stack's.", "check_against_measurements": "This method missed its check: for six elements, differences between mean shifts were 0.32 V off, where 0.25 was allowed and predicting no change gives 0.44. That supports a large change's direction, and not its size. The other quantities are unchecked. No measured shift was compared for Be. Measured with Ti alone, in other stacks: about +0.25 V for 1 nm of its oxide (Maeng et al., Applied Physics Letters 96, 082905, 2010).", "limits": "There is no silicon channel, gate metal or fixed charge, and the layer was put at the interface by hand. The potentials have no explicit long-range electrostatics. PET-MAD's energies favour large dipoles more than r²SCAN's do, so it probably exaggerates differences between layers. The slab's free faces can set its gap. The melt's height is fixed by an assumed volume for each oxide, which the added thickness mostly repeats.", "note": "This is one small glass. Its step scatters from glass to glass by 0.6 to 1.2 V, depending on the layer, so only the mean of many is a prediction. A state's shares are as the DFT code divides it among the atoms, and another division would give other shares.", "zero_of_the_shifts": "The blank only adds HfO₂ to HfO₂, which should shift nothing, yet its vacuum step lies 0.26 ± 0.05 V from that of the stack with no layer, for an unknown cause. So the zero of these shifts is unsure by about that much, and those from the blank were mostly more negative than the measured ones.", "threshold_shift_of_all_cells_V": {"mean": 0.081, "standard_error": 0.068, "cells": 128, "mean_from_the_stack_with_no_layer": 0.345}, "r2SCAN": {"vacuum_step_hafnia_less_silica_eV": -1.262, "slab_gap_eV": 2.373, "highest_filled_state_shares": {"Si": 0.0, "O": 0.94, "Hf": 0.06, "Ti": 0.0, "Be": 0.0}, "lowest_empty_state_shares": {"Si": 0.01, "O": 0.19, "Hf": 0.02, "Ti": 0.78, "Be": 0.0}, "threshold_shift_V": -0.354, "largest_force_left_eV_per_angstrom": 0.075, "dopants": {"Be": {"effective_coordination_number": 2.88, "oxygen_bond_angstrom": 1.542, "share_of_its_oxygens_on_Si": 0.55, "share_of_its_oxygens_on_Hf": 0.45}, "Ti": {"effective_coordination_number": 4.07, "oxygen_bond_angstrom": 1.859, "share_of_its_oxygens_on_Si": 0.31, "share_of_its_oxygens_on_Hf": 0.69}}, "Si_O_Si_bridges": 42, "oxygens_on_one_Si": 12, "O_O_bonds": 0}, "structure_from_the_learned_potentials": {"cell_angstrom": [10.5, 10.5, 28.0], "elements": "Si O Si O O O O O O Si O O O O Si Si O Si O Si O O O O Si O Si Si O O Si O O Si Si Si O O O Si O Si O O O Si Si Si Si O O O O O O O O O O O Si Si O O Si O O Si O O O O Hf O O O O O O O O O O O Hf Hf Hf O Hf O O O O O Hf Hf O O Hf O Hf O O O Hf O O O O Hf Hf O O Hf O O O O Hf Hf O O Hf Hf O O Hf O O Hf O O O Hf Hf O O O Hf O Hf O Hf O O O O O Ti O Ti Be Be Ti O O O Ti O Be O O Be O", "tags": "11101010110010101110000110000110000010011010110111100110111000100001110011112122211211121222111221212222121122212221211121121112211112211221222211111111111111111111", "positions_angstrom": [[5.215, 0.109, 12.58], [0.032, 1.046, 10.402], [1.026, 7.111, 13.392], [9.895, 1.526, 6.095], [7.111, 2.645, 12.408], [2.95, 8.216, 5.373], [10.038, 7.219, 13.98], [3.954, 6.67, 8.798], [9.617, 3.48, 12.106], [10.01, 2.871, 13.537], [7.539, 0.433, 5.326], [5.524, 9.154, 5.298], [1.96, 8.726, 17.854], [8.316, 4.594, 7.739], [7.904, 9.566, 11.273], [4.426, 3.384, 8.621], [3.302, 3.422, 12.517], [7.194, 4.716, 8.914], [2.148, 2.374, 10.36], [0.412, 2.685, 6.638], [1.203, 8.597, 7.284], [1.874, 0.763, 8.262], [1.94, 2.366, 6.222], [6.88, 6.219, 9.432], [6.406, 7.249, 10.591], [10.326, 4.081, 6.073], [7.068, 9.426, 5.768], [8.041, 10.284, 8.368], [0.317, 2.795, 8.267], [5.437, 8.418, 9.931], [0.093, 0.358, 11.899], [9.375, 7.399, 7.318], [2.1, 6.208, 6.867], [9.219, 7.242, 5.701], [4.06, 9.236, 6.028], [2.875, 1.327, 7.072], [10.326, 1.259, 13.311], [3.12, 4.274, 8.292], [8.546, 5.795, 5.376], [7.997, 3.846, 11.791], [4.081, 0.998, 11.723], [1.636, 7.568, 6.094], [7.804, 7.998, 11.013], [5.764, 4.244, 8.268], [7.764, 3.87, 10.176], [3.516, 2.477, 11.206], [8.265, 1.59, 6.204], [4.105, 8.238, 9.044], [1.451, 7.592, 10.257], [4.613, 3.058, 10.2], [7.708, 10.37, 9.903], [0.289, 7.352, 5.168], [3.415, 0.221, 6.029], [1.188, 7.372, 11.818], [2.735, 8.563, 9.903], [9.588, 9.929, 8.032], [7.766, 5.222, 12.538], [4.128, 9.459, 12.972], [9.317, 9.866, 11.972], [7.849, 1.303, 7.782], [10.303, 8.498, 8.082], [2.657, 5.803, 8.342], [1.59, 6.137, 9.517], [7.112, 9.356, 7.4], [8.732, 4.411, 6.195], [4.313, 8.902, 7.579], [8.168, 8.371, 5.167], [1.045, 1.742, 9.32], [1.535, 10.261, 12.181], [0.092, 8.223, 9.643], [4.19, 2.051, 7.718], [7.878, 3.098, 5.702], [4.091, 9.718, 17.651], [8.874, 3.7, 18.098], [0.609, 3.014, 19.22], [5.594, 1.033, 13.865], [0.619, 4.209, 22.832], [6.141, 3.588, 17.637], [4.12, 4.209, 22.832], [0.62, 9.458, 22.833], [9.372, 1.8, 20.823], [5.526, 0.815, 16.978], [7.946, 9.146, 15.826], [7.62, 9.457, 22.832], [4.456, 1.702, 15.44], [4.26, 4.691, 17.295], [5.881, 7.19, 18.698], [4.121, 9.457, 22.832], [2.416, 6.906, 18.663], [5.871, 9.775, 21.013], [5.869, 1.802, 20.823], [9.371, 9.774, 21.012], [9.131, 10.073, 18.077], [4.278, 9.01, 15.776], [8.69, 7.313, 15.388], [2.37, 8.307, 22.403], [4.117, 7.017, 22.77], [4.096, 0.606, 19.18], [9.371, 3.058, 22.405], [0.539, 1.918, 16.988], [4.121, 5.642, 21.302], [7.622, 4.208, 22.833], [7.623, 7.016, 22.773], [4.122, 1.768, 22.78], [9.338, 5.669, 18.296], [2.37, 4.526, 21.014], [4.252, 5.726, 19.125], [6.234, 9.047, 17.977], [9.371, 4.522, 21.01], [5.871, 3.057, 22.406], [9.371, 8.306, 22.404], [0.389, 9.842, 15.84], [0.62, 7.016, 22.777], [4.122, 0.395, 21.307], [2.365, 7.053, 20.819], [6.162, 3.013, 15.084], [0.621, 1.767, 22.778], [2.919, 1.001, 14.197], [7.803, 3.482, 16.287], [1.214, 1.056, 15.385], [2.372, 1.805, 20.825], [1.679, 5.632, 13.659], [9.539, 1.783, 18.585], [2.37, 3.059, 22.407], [0.713, 0.369, 19.115], [0.659, 5.943, 19.143], [2.053, 1.918, 18.663], [5.872, 4.525, 21.015], [5.871, 7.05, 20.821], [5.676, 1.979, 18.742], [9.853, 7.542, 17.238], [3.765, 3.055, 18.368], [7.456, 1.049, 19.126], [7.622, 0.392, 21.305], [0.62, 5.644, 21.303], [8.193, 1.549, 16.748], [6.611, 10.05, 12.119], [7.621, 1.766, 22.775], [0.622, 0.395, 21.306], [5.655, 6.24, 16.883], [7.623, 5.642, 21.303], [9.374, 7.05, 20.821], [5.87, 8.307, 22.403], [2.372, 9.778, 21.016], [6.948, 6.788, 14.488], [8.957, 3.17, 14.678], [2.876, 0.864, 16.734], [8.573, 5.51, 16.367], [3.784, 8.11, 14.337], [5.741, 6.735, 11.947], [0.184, 9.211, 17.498], [6.523, 2.358, 13.724], [2.842, 0.081, 12.851], [2.542, 4.137, 14.002], [2.643, 5.783, 17.071], [1.015, 3.125, 14.257], [3.557, 3.572, 15.514], [7.551, 10.279, 17.158], [4.094, 8.169, 18.899], [5.708, 6.515, 15.348], [1.997, 8.121, 14.214], [7.596, 6.1, 19.137], [6.768, 6.237, 12.972], [4.373, 6.448, 14.574]]}, "structure_after_r2SCAN": {"cell_angstrom": [10.5, 10.5, 28.0], "elements": "Si O Si O O O O O O Si O O O O Si Si O Si O Si O O O O Si O Si Si O O Si O O Si Si Si O O O Si O Si O O O Si Si Si Si O O O O O O O O O O O Si Si O O Si O O Si O O O O Hf O O O O O O O O O O O Hf Hf Hf O Hf O O O O O Hf Hf O O Hf O Hf O O O Hf O O O O Hf Hf O O Hf O O O O Hf Hf O O Hf Hf O O Hf O O Hf O O O Hf Hf O O O Hf O Hf O Hf O O O O O Ti O Ti Be Be Ti O O O Ti O Be O O Be O", "tags": "11101010110010101110000110000110000010011010110111100110111000100001110011112122211211121222111221212222121122212221211121121112211112211221222211111111111111111111", "positions_angstrom": [[5.063, -0.042, 12.436], [-0.032, 1.029, 10.347], [0.835, 7.022, 13.309], [9.895, 1.526, 6.095], [7.218, 2.407, 12.305], [2.95, 8.216, 5.373], [9.834, 7.155, 13.851], [3.954, 6.67, 8.798], [9.6, 3.577, 12.08], [10.05, 2.927, 13.477], [7.539, 0.433, 5.326], [5.524, 9.154, 5.298], [1.722, 8.542, 17.571], [8.316, 4.594, 7.739], [7.822, 9.499, 11.26], [4.426, 3.384, 8.621], [3.348, 3.335, 12.538], [7.19, 4.715, 8.901], [2.092, 2.367, 10.386], [0.412, 2.685, 6.638], [1.203, 8.597, 7.284], [1.874, 0.763, 8.262], [1.94, 2.366, 6.222], [6.88, 6.231, 9.37], [6.354, 7.217, 10.534], [10.326, 4.081, 6.073], [7.068, 9.426, 5.768], [8.041, 10.284, 8.368], [0.317, 2.795, 8.267], [5.423, 8.427, 9.905], [-0.006, 0.33, 11.834], [9.375, 7.399, 7.318], [2.1, 6.208, 6.867], [9.219, 7.242, 5.701], [4.06, 9.236, 6.028], [2.875, 1.327, 7.072], [10.31, 1.298, 13.199], [3.12, 4.274, 8.292], [8.546, 5.795, 5.376], [7.952, 3.744, 11.774], [4.043, 0.905, 11.546], [1.636, 7.568, 6.094], [7.75, 7.918, 11.044], [5.764, 4.244, 8.268], [7.724, 3.872, 10.17], [3.489, 2.424, 11.187], [8.265, 1.59, 6.204], [4.085, 8.239, 9.033], [1.422, 7.59, 10.232], [4.575, 3.063, 10.199], [7.668, 10.309, 9.891], [0.289, 7.352, 5.168], [3.415, 0.221, 6.029], [1.119, 7.374, 11.777], [2.712, 8.555, 9.887], [9.588, 9.929, 8.032], [7.513, 5.02, 12.608], [3.962, 9.309, 12.818], [9.198, 9.877, 11.981], [7.849, 1.303, 7.782], [10.303, 8.498, 8.082], [2.657, 5.803, 8.342], [1.578, 6.136, 9.502], [7.112, 9.356, 7.4], [8.732, 4.411, 6.195], [4.313, 8.902, 7.579], [8.168, 8.371, 5.167], [1.024, 1.731, 9.312], [1.389, 10.133, 12.092], [0.062, 8.221, 9.637], [4.19, 2.051, 7.718], [7.878, 3.098, 5.702], [3.826, 9.51, 17.397], [8.643, 3.563, 17.883], [0.339, 2.798, 19.071], [5.46, 0.883, 13.71], [0.327, 3.985, 22.611], [5.857, 3.338, 17.39], [3.828, 3.985, 22.611], [0.328, 9.234, 22.612], [9.08, 1.576, 20.602], [5.297, 0.59, 16.749], [7.705, 9.036, 15.588], [7.328, 9.233, 22.611], [4.318, 1.592, 15.246], [3.997, 4.474, 17.197], [5.607, 7.014, 18.494], [3.83, 9.234, 22.611], [2.13, 6.729, 18.431], [5.579, 9.551, 20.792], [5.577, 1.578, 20.602], [9.08, 9.55, 20.791], [8.896, 9.942, 17.834], [4.15, 8.605, 15.562], [8.399, 7.197, 15.19], [2.078, 8.083, 22.182], [3.825, 6.794, 22.549], [3.84, 0.36, 18.95], [9.079, 2.834, 22.184], [0.343, 1.788, 16.814], [3.829, 5.419, 21.081], [7.331, 3.984, 22.612], [7.331, 6.792, 22.552], [3.83, 1.544, 22.558], [9.051, 5.552, 18.082], [2.078, 4.303, 20.793], [3.949, 5.556, 18.95], [6.015, 8.833, 17.755], [9.079, 4.298, 20.789], [5.579, 2.833, 22.185], [9.079, 8.083, 22.183], [0.18, 9.78, 15.611], [0.329, 6.792, 22.556], [3.83, 0.172, 21.086], [2.073, 6.829, 20.598], [6.027, 2.901, 14.821], [0.329, 1.543, 22.557], [2.807, 0.825, 14.05], [7.604, 3.354, 16.07], [1.057, 0.99, 15.201], [2.08, 1.581, 20.603], [1.428, 5.516, 13.46], [9.288, 1.63, 18.372], [2.079, 2.835, 22.186], [0.462, 0.149, 18.878], [0.376, 5.77, 18.911], [1.797, 1.72, 18.476], [5.58, 4.301, 20.793], [5.58, 6.827, 20.6], [5.401, 1.758, 18.536], [9.572, 7.426, 16.996], [3.52, 2.858, 18.306], [7.182, 0.839, 18.9], [7.33, 0.169, 21.084], [0.328, 5.42, 21.082], [7.939, 1.406, 16.529], [6.479, 9.894, 12.056], [7.329, 1.542, 22.554], [0.33, 0.171, 21.085], [5.354, 6.007, 16.71], [7.331, 5.418, 21.082], [9.082, 6.826, 20.6], [5.579, 8.084, 22.182], [2.08, 9.555, 20.794], [6.572, 6.703, 14.358], [8.992, 3.128, 14.64], [2.681, 0.691, 16.54], [8.244, 5.416, 16.177], [3.646, 7.821, 14.091], [5.587, 6.634, 11.811], [-0.048, 9.098, 17.243], [6.433, 2.162, 13.531], [2.672, -0.139, 12.808], [2.589, 4.25, 13.932], [2.383, 5.579, 16.866], [1.055, 3.112, 14.175], [3.417, 3.408, 15.436], [7.295, 10.137, 16.945], [3.821, 7.988, 18.664], [5.374, 6.219, 15.185], [1.871, 7.958, 14.166], [7.296, 5.898, 18.922], [6.51, 6.073, 12.889], [4.027, 6.002, 14.341]]}, "run_times": ["melt and quench of 2 cells with the learned potential PET-MAD, 64 runs (164 atoms): 2,217 to 6,527 s each on 4 vCPUs (AMD EPYC, Intel Xeon).", "r²SCAN relaxation, 128 runs (164 atoms): 104 to 839 s each on 16 vCPUs (AMD EPYC, Intel Xeon).", "HSE06 single point, 4 runs (164 atoms): 380 to 562 s each on 16 vCPUs (AMD EPYC)."]}